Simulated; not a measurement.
{"formula": "Hf5TiIn2", "space_group": "I4/mmm", "property": "relaxed structure and formation energy", "method": {"name": "r²SCAN", "program": "our DFT code", "known_error": "On alloys and other crystals with few anions or none in our tests, it missed measured formation enthalpies by 0.05 eV per atom and volumes by 1.5% on average. Its competing phases and elements may have used any of our builds. Put on one zero, their energies agreed within 0.13 meV per atom in nine of ten, but about one magnetic run in fifty ended in another state."}, "notes": ["A learned potential took the relaxation's first steps, and DFT finished it. No distortion of lower symmetry was looked for, except any that an order of spins or orbitals brings, so the crystal may be unstable against one.", "The values with spin–orbit coupling rest on a further run, with no atom moved. All the others leave it out.", "The hull is built from a list of measured and predicted phases of these elements, in the same method. Most of those were relaxed by a learned potential and then loosely by DFT, which in a few left the potential's cell as it was.", "In our tests the cohesive energies of 22 transition metals missed by 0.4 eV per atom on average, and a compound carries its elements' errors in proportion.", "The states at the Fermi level are averaged over about 0.1 eV.", "A label such as Hf1 counts that element's sites, in the structure's order.", "The formation energy is relative to hcp Hf, ω-Ti (lower in r²SCAN than its usual form) and tetragonal In.", "Our list of phases has no other structure of this formula, so none was compared."], "structure": {"cell": {"a": 4.346, "c": 18.174}, "sites": [["Hf", "2a", 0, 0, 0], ["Hf", "8g", 0, 0.5, 0.1203], ["Ti", "2b", 0, 0, 0.5], ["In", "4e", 0, 0, 0.2502]], "relaxed_in": "r²SCAN", "before_relaxation": {"source": "a calculated one from the Alexandria database", "space_group": "I4/mmm", "cell": {"a": 4.362, "c": 18.185}, "sites": [["Hf", "2a", 0, 0, 0], ["Hf", "8g", 0, 0.5, 0.1198], ["Ti", "2b", 0, 0, 0.5], ["In", "4e", 0, 0, 0.2502]]}}, "values": {"formation_energy_eV_per_atom": -0.142, "energy_above_hull_meV_per_atom": 45, "cohesive_energy_eV_per_atom": 5.3, "band_gap_eV": 0.0, "states_at_fermi_level_per_eV_per_atom": 0.81, "unenhanced_sommerfeld_coefficient_mJ_per_K2_per_mol_of_atoms": 1.91, "density_g_per_cm3": 11.32, "volume_Å3_per_atom": 21.46, "magnetic_order": "none", "formation_energy_with_spin_orbit_eV_per_atom": -0.144, "band_gap_with_spin_orbit_eV": 0.0, "states_at_fermi_level_with_spin_orbit_per_eV_per_atom": 0.81, "dimensions_of_bonding": 3, "is_polar": false, "nearest_neighbours_Å": {"Hf–Hf": 3.07, "Hf–Ti": 3.07, "In–In": 3.07}, "neighbours": {"Hf1": "4 Ti at 3.07 Å and 8 Hf at 3.08 Å [cuboctahedron]", "Hf2": "6 Hf (4 at 3.07 and 2 at 3.08 Å), 2 Ti at 3.08 Å and 4 In (2 at 3.20 and 2 at 3.21 Å) [cuboctahedron]", "Ti": "12 Hf (4 at 3.07 and 8 at 3.08 Å) [cuboctahedron]", "In": "4 In at 3.07 Å and 8 Hf (4 at 3.20 and 4 at 3.21 Å) [cuboctahedron]"}, "lowest_mixture_of_other_formulas": [{"formula": "Hf3In", "space_group": "I4/mmm", "share_of_atoms": 0.833, "formation_energy_eV_per_atom": -0.185, "structure_is_by_analogy": true}, {"formula": "Ti3In", "space_group": "I4/mmm", "share_of_atoms": 0.167, "formation_energy_eV_per_atom": -0.197, "structure_is_from": "the Materials Project"}], "energy_above_that_mixture_meV_per_atom": 45}, "repeats": [{"of": "relaxation and ground state", "report": ["VASP relaxed Hf₅TiIn₂ again in r²SCAN, from our DFT code's structure but with its own starting spins, with VASP's own PAW files and energies of the elements. Our DFT code's values are in brackets.", "It has space group I4/mmm, with a = 4.342 Å (4.346 Å), c = 18.155 Å (18.174 Å).", "Formation energy: −0.143 eV per atom (−0.142).", "Volume: 21.39 Å³ per atom (21.46).", "Gap: 0.00 eV (0.00)."], "run_times": {"this_calculation": ["The learned potential PET-OMat, finite-difference Hessian to precondition DFT's relaxation, 2 runs (8 atoms): 6 to 12 s each on 4 vCPUs (AMD EPYC)."]}}], "notes_on_the_results": {"notes": ["No lower state came from starting with parallel or opposed spins."]}, "run_times": {"relaxation_and_ground_state": ["The learned potential PET-MAD, first guess at the structure, which DFT may not use (8 atoms): 8 s on 4 vCPUs (AMD EPYC).", "Our DFT code, r²SCAN single point, 11 runs (8 atoms): from 15 s (243 k-points, light settings) to 39 s (243 k-points, spin-polarised, light settings) on 4 vCPUs (Intel Xeon), summing to 5.2 min.", "Our DFT code, r²SCAN relaxation (8 atoms, 243 k-points, 5 steps): 31 s on 4 vCPUs (Intel Xeon).", "Our DFT code, r²SCAN single point with band energies (8 atoms, 243 k-points, bands at 127 k-points): 35 s on 4 vCPUs (Intel Xeon).", "Our DFT code, r²SCAN single point with density of states (8 atoms, 147 k-points, 1,176-point k-mesh for the density of states): 30 s on 4 vCPUs (Intel Xeon).", "Our DFT code, r²SCAN+SOC single point with density of states (8 atoms, 147 k-points, 1,176-point k-mesh for the density of states): 50 s on 16 vCPUs (Intel Xeon).", "Together these used 41 vCPU-minutes."]}}